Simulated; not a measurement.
{"formula": "Bi2Te", "space_group": "I4_1/amd", "property": "relaxed structure and formation energy", "method": {"name": "r²SCAN+rVV10", "program": "dft"}, "notes": ["A learned potential took the relaxation's first steps, and DFT finished it. No distortion of lower symmetry was looked for, except any that an order of spins or orbitals brings, so the crystal may be unstable against one.", "The values with spin–orbit coupling rest on a further run, with no atom moved. All the others leave it out. In our tests on four compounds of Pb, formation energies lay 0.12 eV per atom below measured enthalpies on average without the coupling, and 0.03 below with it.", "The hull is built from a list of measured and predicted phases of these elements, in the same method. Most of those were relaxed by a learned potential and then loosely by DFT, which in a few left the potential's cell as it was.", "Without spin–orbit coupling, which lowers free atoms of Tl, Pb, Bi and Po, the cohesive energy is too high.", "The states at the Fermi level are averaged over about 0.1 eV.", "The formation energy is relative to rhombohedral Bi and trigonal Te."], "values": {"formation_energy_eV_per_atom": -0.056, "energy_above_hull_meV_per_atom": 101, "cohesive_energy_eV_per_atom": 2.59, "band_gap_eV": 0.0, "states_at_fermi_level_per_eV_per_atom": 0.29, "unenhanced_sommerfeld_coefficient_mJ_per_K2_per_mol_of_atoms": 0.69, "density_g_per_cm3": 8.69, "volume_Å3_per_atom": 34.75, "magnetic_order": "none", "formation_energy_with_spin_orbit_eV_per_atom": -0.017, "band_gap_with_spin_orbit_eV": 0.0, "states_at_fermi_level_with_spin_orbit_per_eV_per_atom": 0.27, "dimensions_of_bonding": 3, "is_polar": false, "nearest_neighbours_Å": {"Bi–Te": 3.1}, "neighbours": {"Bi": "2 Te at 3.10 Å and 4 Bi at 3.29 Å", "Te": "4 Bi at 3.10 Å"}, "lowest_mixture_of_other_formulas": [{"formula": "Bi4Te3", "space_group": "R-3m", "share_of_atoms": 0.778, "formation_energy_eV_per_atom": -0.202, "structure_is_from": "the Materials Project"}, {"formula": "Bi", "share_of_atoms": 0.222}], "energy_above_that_mixture_meV_per_atom": 101}, "structure": {"origin_choice": 2, "cell": {"a": 8.215, "c": 6.18}, "sites": [["Bi", "8c", 0, 0, 0], ["Te", "4b", 0, 0.25, 0.375]], "relaxed_in": "r²SCAN+rVV10", "before_relaxation": {"source": "a calculated one from the Alexandria database", "space_group": "I4_1/amd", "origin_choice": 2, "cell": {"a": 8.344, "c": 6.211}, "sites": [["Bi", "8c", 0, 0, 0], ["Te", "4b", 0, 0.25, 0.375]]}}, "notes_on_the_results": {"notes": ["Another structure of this formula, one built by analogy with a form of Sb₂Te, in space group P-3m1, lies 87 meV per atom below the crystal. That structure has a formation energy of −0.144 eV per atom and 35.7 Å³ per atom, and is listed with 9 atoms in its primitive cell. On its own mesh of k-points, that structure's gap is 0.1 eV in r²SCAN+rVV10 (a full calculation, which looks between those k-points, may find it up to 1 eV narrower, or closed).", "No moments survive from a start with parallel spins.", "It has no gap, as the valence and conduction bands overlap, by at least 0.67 eV.", "With spin–orbit coupling it has no gap, as the valence and conduction bands overlap by at least 0.24 eV. Without it there is none, as they overlap by at least 0.67 eV. The two overlaps come from different k-points, so a change in them needn't all be the coupling's."], "on_the_method": {"known_error": "On compounds with a large volume per atom in our tests, it missed measured formation enthalpies by 0.06 eV per atom and volumes by 1.7% on average. Its competing phases and elements may have used any of our builds. Put on one zero, their energies agreed within 0.13 meV per atom in nine of ten, but about one magnetic run in fifty ended in another state."}}, "run_times": {"relaxation_and_ground_state": ["The learned potential PET-MAD, first guess at the structure, which DFT may not use (6 atoms): 9 s on 4 vCPUs (Intel Xeon).", "r²SCAN+rVV10 single point, 4 runs (6 atoms): from 8 s (192 k-points, light settings) to 13 s (8×8×8 k-mesh) on 4 vCPUs (AMD EPYC), summing to 42 s.", "r²SCAN+rVV10 relaxation (6 atoms, 192 k-points, 6 steps): 17 s on 4 vCPUs (AMD EPYC).", "r²SCAN+rVV10 single point with band energies, 2 runs (6 atoms, 256 k-points): 8 s (bands at 146 k-points) and 11 s (bands at 353 k-points) on 16 vCPUs (AMD EPYC).", "r²SCAN+rVV10 single point with band energies, 2 runs (6 atoms, 256 k-points): 13 s (bands at 42 k-points) and 14 s (bands at 47 k-points) on 4 vCPUs (AMD EPYC).", "r²SCAN+rVV10 single point with density of states (6 atoms, 5×5×5 k-mesh, 10×10×10 k-mesh for the density of states): 22 s on 4 vCPUs (AMD EPYC).", "r²SCAN+rVV10+SOC single point with density of states (6 atoms, 5×5×5 k-mesh, 10×10×10 k-mesh for the density of states): 44 s on 16 vCPUs (AMD EPYC).", "r²SCAN+rVV10+SOC single point with band energies (6 atoms, 5×5×5 k-mesh, bands at 11 k-points): 8 s on 16 vCPUs (AMD EPYC).", "Together these used 27 vCPU-minutes."]}}